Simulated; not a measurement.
{"formula": "AuGaSe2", "space_group": "I-42m", "property": "lattice thermal conductivity", "of": {"temperature_K": 300}, "method": {"name": "the phonons' Boltzmann equation by relaxation times, with three-phonon and isotope scattering, and wave-like tunnelling between branches, on forces from r²SCAN+rVV10", "program": "The DFT code and phono3py 4.13, with our own scripts for the force constants", "known_error": "In our tests near 300 K, some in PBEsol, crystals that were too anharmonic for this method or had imaginary modes came out at 0.3 to 4 times the measured value."}, "notes": ["The crystal is taken as perfectly ordered, and any mixing of its elements on one kind of site, as in a solid solution, would usually lower the conductivity, and greatly if their masses differ widely.", "Wavevectors q are in the reciprocal axes of the conventional cell.", "The values leave out spin–orbit coupling.", "The remaining notes are on the crystal's structure and ground state.", "The gap in r²SCAN+rVV10 is typically 20 to 30% too narrow, by our tests."], "caution": "Some of these results are doubtful; see the notes after them.", "values": {"conductivity_W_per_m_K": null}, "structure": {"cell": {"a": 5.609, "c": 13.138}, "sites": [["Au", "4e", 0, 0, 0.1064], ["Ga", "4d", 0, 0.5, 0.25], ["Se", "8i", 0.2023, 0.2023, 0.3616]], "relaxed_in": "r²SCAN+rVV10", "starting_structure": "a calculated one from the Open Quantum Materials Database"}, "ground_state": {"method": "r²SCAN+rVV10", "program": "dft", "energy_above_hull_meV_per_atom": 84, "magnetic_order": "none"}, "notes_on_the_results": {"notes": ["The conductivity isn't settled, since the fitted force constants give imaginary phonons, among them a long sound wave of 3i cm⁻¹ at q = (1/9, 0, 0) (in the Brillouin zone of I-42m), moving the atoms mostly along c, with 46% of its kinetic energy on Au, 38% on Se and 16% on Ga, which may be the fit's error or a real instability.", "With the imaginary modes simply left out, phono3py gives 3.9 W/(m K) at 300 K, as a mean over directions, with principal values from 1.5 to 5.0. That is by relaxation times and tunnelling, and without four-phonon scattering. It may be far off, and counts as no value. In our test in DFT, five real crystals with modes of up to 110i cm⁻¹ came out at 0.3 to 1.9 times their measured conductivities.", "In its harmonic spectrum, by frozen waves, a mode at Γ or on the zone's boundary is too soft, beside the calculation's noise, to be sure of its frequency or that it's real."]}, "run_times": {"this_property": ["Drawing of randomly displaced supercells: 1 s on 4 vCPUs (Intel Xeon).", "r²SCAN+rVV10 single point, 116 runs: from 7 s (32 atoms, 12 k-points) to 49 s (40 atoms, 16 k-points) on 16 vCPUs, summing to 38 min.", "r²SCAN+rVV10 single point, 28 runs (24 atoms): from 36 s to 63 s (both of those: 12 k-points) on 4 vCPUs (Intel Xeon), summing to 24 min.", "r²SCAN DFPT permittivity and Born charges with their ground state (8 atoms, 75 k-points, further k-points of its own for the field's response): 2.7 min on 4 vCPUs (Intel Xeon).", "phono3py, harmonic phonons, after a fit of force constants to given forces (8 atoms, 1,210 q-points): 26 s on 16 vCPUs (Intel Xeon).", "phono3py, phonon Boltzmann transport by relaxation times with three-phonon scattering, after a fit of force constants to given forces (8 atoms, 1,210 q-points): 69 s on 16 vCPUs (Intel Xeon).", "Together these used 12 vCPU-hours."]}}